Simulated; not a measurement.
{"series": "on several surfaces: first ZnEt₂ dissociates at its bond to Et; and in this step the fragment gives Et to the face", "what_changes": "the surface", "about": "These values are gathered from the members' own records, and the series may have further members that aren't given here. A pair of members is compared in the methods that have both. The methods disagree on it if two put it in opposite orders, each by more than any stated margin, and it's otherwise too close to tell if one is within that margin. Signs are counted likewise. A percentage is null where the mean size is within the margin. Agreement between methods doesn't show that they're right.", "quantities": [{"quantity": "the reaction energy, in eV", "methods_and_checks": ["Plane-wave PAW DFT on slabs in VASP 6.6.1, with no zero-point terms. A learned potential proposed the structures, r²SCAN+rVV10 converged them, and any other method is a single point on those. This sort of step hasn't been checked against measurements. Where 17 of our saddles' energies from the gas were set against experiments, mostly for small molecules on silicon and metals, r²SCAN+rVV10 was off by 0.38 eV on average (70% of their mean size), and too low in 16. On the same structures the error was 0.30 eV (55%) in rev-vdW-DF2, 0.28 eV (51%) in RPBE. These checks, and any counts of repeated searches, are from calculations in our DFT code, another code. On our DFT code's structures for 81 cases, VASP's barriers and energies differed from that code's by a mean 0.016 eV in r²SCAN+rVV10 (1.4% of their mean size), by 0.009 eV or less in HSE06-D3(BJ) and RPBE (under 1%), and by 0.031 eV in rev-vdW-DF2 (3%). In the 38 quickest of 64 cases that were repeated whole, r²SCAN+rVV10's values differed by a median 0.013 eV (1%). But three of those searches ended with another path or site, and had values up to fourfold, or 1.5 eV, apart. RPBE has no dispersion term, so can put a state that dispersion binds, as it does a large adsorbed molecule, far too high. The methods' agreement is therefore also counted without it."], "members": [{"member": "bare monoclinic HfO₂(-111)", "r²SCAN+rVV10": 2.25, "HSE06-D3(BJ)": 2.2, "rev-vdW-DF2": 2.37, "RPBE": 2.74}, {"member": "bare α-Al₂O₃(0001)", "note": "Its own record lists a doubt.", "r²SCAN+rVV10": 0.43, "HSE06-D3(BJ)": 0.42, "rev-vdW-DF2": 0.49, "RPBE": 0.44}, {"member": "bare β-Si₃N₄(0001)", "note": "Its value was withheld."}], "agreement": {"margin": 0.03, "all methods but RPBE": {"on_each_member's_sign": {"agree": 2, "disagree": 0}, "on_each_pair's_order": {"agree": 1, "disagree": 0}}, "all methods": {"on_each_member's_sign": {"agree": 2, "disagree": 0}, "on_each_pair's_order": {"agree": 1, "disagree": 0}}, "HSE06-D3(BJ) against r²SCAN+rVV10": {"on_each_member's_sign": {"agree": 2, "disagree": 0}, "on_each_pair's_order": {"agree": 1, "disagree": 0}, "mean_difference": -0.03, "mean_absolute_difference_as_percent_of_the_mean_size": 2.2, "mean_absolute_difference_in_changes_between_members_as_percent_of_their_mean_size": 2.2}, "rev-vdW-DF2 against r²SCAN+rVV10": {"on_each_member's_sign": {"agree": 2, "disagree": 0}, "on_each_pair's_order": {"agree": 1, "disagree": 0}, "mean_difference": 0.09, "mean_absolute_difference_as_percent_of_the_mean_size": 6.7, "mean_absolute_difference_in_changes_between_members_as_percent_of_their_mean_size": 3.3}, "RPBE against r²SCAN+rVV10": {"on_each_member's_sign": {"agree": 2, "disagree": 0}, "on_each_pair's_order": {"agree": 1, "disagree": 0}, "mean_difference": 0.25, "mean_absolute_difference_as_percent_of_the_mean_size": 18.7, "mean_absolute_difference_in_changes_between_members_as_percent_of_their_mean_size": 26.4}}}]}